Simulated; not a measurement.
{"formula": "Pd8Se", "space_group": "P-62m", "property": "Bader charges", "method": {"name": "r²SCAN, with Bader's analysis of the density", "program": "our DFT code", "known_error": "In our tests on over 100 crystals, our DFT code's and VASP's mean charges of an element differed by 0.01 e in the median, and by about 0.3 e at most, in perchlorates, where our DFT code's match a calculation with all the electrons."}, "notes": ["Sites are numbered by element in the order of the structure's list, and are given only where an element's atoms differ by 0.05 e or more.", "A Bader charge is not an oxidation state: in a salt it's usually smaller, and in an alloy it also counts how the atoms share the space.", "Our own script averages the atoms' charges, and gives any maximum of the density on a bond between two like atoms of a non-metal or metalloid to those atoms.", "Electrons between the atoms, as in an electride, count as an atom's unless the density has a maximum there."], "caution": "The crystal's structure or ground state is in some doubt; see the notes after the results.", "structure": {"cell": {"a": 7.498, "c": 2.839}, "sites": [["Pd", "2c", "1/3", "2/3", 0], ["Pd", "3f", 0.2895, 0, 0], ["Pd", "3g", 0.6314, 0, 0.5], ["Se", "1b", 0, 0, 0.5]], "relaxed_in": "r²SCAN", "starting_structure": "a calculated one from the Open Quantum Materials Database"}, "values": {"mean_charges_e": {"Pd": 0.0, "Se": 0.02}, "charges_of_unlike_sites_e": {"Pd1": -0.03, "Pd2": 0.02, "Pd3": -0.01}, "mean_basin_volumes_Å3": {"Pd": 15.4, "Se": 14.8}}, "ground_state": {"method": "r²SCAN", "program": "our DFT code", "energy_above_hull_meV_per_atom": 122, "magnetic_order": "ferromagnetic"}, "notes_on_the_results": {"notes": ["The remaining notes are on the crystal's structure and ground state.", "DFT often gives a metal weak moments that the real one lacks, so this one's may not be real."]}, "run_times": {"this_property": ["Our DFT code, r²SCAN single point with Bader charges (9 atoms, 833 k-points, spin-polarised): 96 s on 4 vCPUs (AMD EPYC)."]}}